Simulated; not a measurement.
{"formula": "Ca2Ni5Cu5", "space_group": "Pmmm", "property": "orbital make-up of the electronic states", "method": {"name": "r²SCAN, with Löwdin's projections of the states", "program": "our DFT code", "known_error": "In our tests on 61 crystals, our DFT code and VASP agreed within 0.05 eV on a centre and 1 point on a share nine times in ten, but another choice of orbitals often changes a share by 10 to 60% of itself, and typically moves a centre by 0.1 eV, or by 0.3 for an early metal's d and 0.7 for a metal's p."}, "notes": ["Our DFT code projects the states on free atoms' orbitals, made orthogonal by Löwdin's method, and our own script averages over energy, so counts and shares are approximate.", "A shell's centre is the mean energy of the middle 80% of its filled states, over all its element's atoms, and its marks are the means around their 10% and 90% points. Its count includes its share of the bonds, so a formally empty shell has one too.", "Energies are from the Fermi level, and states are counted down to −12 eV. A shell may have gaps between its marks, so its centre is a mean and needn't be a level. Weight in a distant band can pull a mark far out, and the centre too.", "Densities of states are of both spins, and are converged to about 5%, except beside narrow peaks and in dips. Those at the Fermi level are averaged over about 0.1 eV, so beside a steep edge they take in its tail.", "The rest of the states lies in shells that aren't named, such as most elements' outer s, or in no orbital, as between the atoms. Most metals' empty p shells aren't projected on, so their neighbours' counts and shares take in part of that weight.", "The empty d shell of Ca is projected on for the shares, and not for the counts.", "The d shell of Ca is wide enough to take in part of the neighbours' states, so its weight at the Fermi level can be too high."], "caution": "The crystal's structure or ground state is in some doubt; see the notes after the results.", "values": {"filled_shells": {"Ni 3d": {"electrons_per_atom": 9.0, "centre_eV": -1.49, "lower_mark_eV": -3.3, "upper_mark_eV": -0.5}, "Cu 3d": {"electrons_per_atom": 9.8, "centre_eV": -3.06, "lower_mark_eV": -4.1, "upper_mark_eV": -1.6}}, "states_at_the_fermi_level_per_eV_per_atom": 0.47, "mean_states_per_eV_per_atom_in_ranges_from_the_fermi_level": {"−1.5 to 0 eV": 1.77, "−0.3 to 0 eV": 0.88, "0 to 0.3 eV": 0.47, "0 to 1.5 eV": 0.4}, "shares_at_the_fermi_level_percent": {"Ni 3d": 64, "Cu 3d": 9, "Ca 3d": 3, "the rest": 23}, "states_at_the_fermi_level_per_eV_per_atom_of_its_element": {"Ca 3d": 0.098, "Ni 3d": 0.73, "Cu 3d": 0.1}}, "structure": {"cell": {"a": 3.95, "b": 4.911, "c": 8.592}, "sites": [["Ca", "1a", 0, 0, 0], ["Ca", "1g", 0, 0.5, 0.5], ["Ni", "1d", 0.5, 0, 0.5], ["Ni", "4v", 0.5, 0.2509, 0.2534], ["Cu", "1f", 0.5, 0.5, 0], ["Cu", "2q", 0, 0, 0.3328], ["Cu", "2r", 0, 0.5, 0.173]], "relaxed_in": "r²SCAN", "starting_structure": "a calculated one from the Open Quantum Materials Database"}, "ground_state": {"method": "r²SCAN", "program": "our DFT code", "energy_above_hull_meV_per_atom": 2, "magnetic_order": "antiferromagnetic", "kind_of_order_is_decided_in_this_method": false}, "notes_on_the_results": {"notes": ["Within 1.5 eV of the Fermi level the density of states, per eV and atom and averaged over about 0.1 eV, is highest (2.46) at −0.90 eV. Within 1.5 eV of the Fermi level it is lowest (0.35) at +0.45 eV.", "The remaining notes are on the crystal's structure and ground state.", "The magnetic order is undecided, since the lowest states are too close to rank with confidence. DFT often gives a metal weak moments that the real one lacks, so this one's may not be real."]}, "run_times": {"this_property": ["Our DFT code, r²SCAN single point with density of states, 2 runs (24 atoms, 175 k-points, 1,134-point k-mesh for the density of states, spin-polarised): 2.6 min each on 16 vCPUs (AMD EPYC).", "Of these, the runs added for the analysis of the shells (methods run: r²SCAN) used 42 vCPU-minutes.", "Of these, the runs added for the analysis of the Fermi level (methods run: r²SCAN) used 42 vCPU-minutes.", "A calculation may also rest on runs that weren't added for it."]}}